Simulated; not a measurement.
{"formula": "SrMoF7", "space_group": "P2_1", "property": "electronic permittivity and Born charges", "method": {"name": "HSE06 perturbation theory, with the ions held, on the structure from r²SCAN+U (U = 2.7 eV on Mo), in its magnetic order", "program": "dft", "known_error": "In our tests of HSE06 on 15 magnetic insulators, beside four in which it gave no value or didn't finish, the electronic permittivity was typically 6% from the measured one, and no crystal's mean error was much over 10%, except in two compounds of Eu, whose values were 20 and 51% too high, but no tested crystal had a moment on a 4d or 5d metal."}, "notes": ["The indices and the reflectance, at normal incidence, hold well below the gap and above the vibrations, and the polarisability is by Clausius and Mossotti's relation. A single permittivity is a mean over directions, and the single index and the reflectance follow from the mean electronic permittivity. The principal indices are listed lowest first, and the birefringence is their spread.", "Tensors have x along a and y in the plane of a and b, and a Born tensor is that of the atom at its site's listed position, with a row for each direction of the field. An element's sites are numbered in the structure's order.", "The structure's stability wasn't tested in HSE06.", "The remaining notes are on the crystal's structure and ground state.", "The gap in r²SCAN+U may be too narrow, but a U on Mo or W can also open a gap in a crystal that is really a metal.", "r²SCAN+U can choose the wrong magnetic order, or give one to a crystal that really has none.", "A U can give moments to a compound with one d electron that really has none, as it does the metal SrVO₃, and VO₂, whose ions really pair.", "With a U, an order of the d orbitals can distort a crystal far more than it really does."], "caution": "The crystal's structure or ground state is in some doubt; see the notes after the results.", "structure": {"cell": {"a": 4.887, "b": 7.178, "c": 6.654, "beta": 95}, "sites": [["Sr", "2a", 0.0334, 0, 0.3129], ["Mo", "2a", 0.4624, 0.9955, 0.7795], ["F", "2a", 0.1708, 0.9812, 0.9515], ["F", "2a", 0.1949, 0.8224, 0.6368], ["F", "2a", 0.2004, 0.1807, 0.6486], ["F", "2a", 0.302, 0.2836, 0.198], ["F", "2a", 0.309, 0.7107, 0.2279], ["F", "2a", 0.364, 0.5101, 0.9441], ["F", "2a", 0.4324, 0.4987, 0.4982]], "relaxed_in": "r²SCAN+U (U = 2.7 eV on Mo)", "starting_structure": "a guess, made by putting other elements into another crystal's structure, and relaxing or resizing it with learned potentials"}, "values": {"electronic_permittivity": 2.5, "refractive_index": 1.58, "principal_refractive_indices": [1.566, 1.575, 1.604], "birefringence": 0.038, "reflectance_below_the_gap": 0.051, "electronic_polarisability_Å3_per_formula_unit": 9.26, "electronic_permittivity_tensor": [[2.49, 0, 0.03], [0, 2.45, 0], [0.03, 0, 2.56]], "born_charges_e": [{"site": "Sr", "mean": 2.82, "tensor": [[2.76, -0.03, -0.06], [0, 2.8, -0.03], [0.17, -0.02, 2.89]]}, {"site": "Mo", "mean": 4.83, "tensor": [[4.91, -0.06, 0.2], [-0.06, 4.58, -0.03], [0, -0.07, 5.0]]}, {"site": "F1", "mean": -1.04, "tensor": [[-1.41, -0.02, 0.63], [-0.02, -0.5, 0.08], [0.78, 0.04, -1.21]]}, {"site": "F2", "mean": -1.14, "tensor": [[-1.14, -0.51, -0.39], [-0.53, -1.27, -0.34], [-0.39, -0.28, -1.01]]}, {"site": "F3", "mean": -1.18, "tensor": [[-1.25, 0.62, -0.36], [0.59, -1.33, 0.33], [-0.32, 0.3, -0.97]]}, {"site": "F4", "mean": -1.09, "tensor": [[-1.1, -0.77, 0.1], [-0.78, -1.6, 0.03], [-0.02, -0.11, -0.57]]}, {"site": "F5", "mean": -1.05, "tensor": [[-1.08, 0.78, 0.07], [0.72, -1.53, -0.07], [-0.02, 0.01, -0.54]]}, {"site": "F6", "mean": -1.07, "tensor": [[-0.8, 0.03, -0.6], [0.06, -0.57, 0.07], [-0.66, 0.08, -1.83]]}, {"site": "F7", "mean": -1.08, "tensor": [[-0.9, -0.04, 0.42], [-0.03, -0.59, 0.02], [0.46, 0, -1.75]]}]}, "ground_state": {"method": "r²SCAN+U", "program": "dft", "energy_above_hull_meV_per_atom": 0, "magnetic_order": "ferromagnetic", "kind_of_order_is_decided_in_this_method": false}, "notes_on_the_results": {"notes": ["The remaining notes are on the crystal's structure and ground state.", "The crystal's relaxation began in space group P2_1/m with 18 atoms in the primitive cell, and didn't keep that symmetry.", "The magnetic order is undecided, since the lowest states are too close to rank with confidence."]}, "run_times": {"this_property": ["HSE06 single point (18 atoms, 24 k-points, spin-polarised): 2.7 min on 16 vCPUs (AMD EPYC).", "HSE06 DFPT permittivity and Born charges with their ground state (18 atoms, 24 k-points, further k-points of its own for the field's response, spin-polarised): 5.5 min on 32 vCPUs (AMD EPYC).", "Together these used 3.7 vCPU-hours."]}}